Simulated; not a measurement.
{"formula": "Mg2ZnN2", "space_group": "I4/mmm", "property": "point defect", "of": {"defect": "Zn on N's site"}, "method": {"name": "r²SCAN supercell at one k-point, searched from several starting structures in PBEsol, relaxed in VASP, given its energies by single points in our DFT code, corrected for its size, and set against HSE06's band edges", "program": "VASP 6.6.1 for the supercells' structures, with our DFT code for their energies, our DFT code for the band edges and the permittivity, and pydefect 0.10.1 for the correction", "known_error": "This sort of defect wasn't checked systematically, but donors' levels deeper than 0.1 eV were 0.4 eV from measured ones on average, and anion vacancies' 0.6 eV; formation energies were 0.5 eV off for Schottky and Frenkel pairs, nearly all in halides, and a like calculation of neutral oxygen vacancies was 0.8 eV off. All those tests but the oxygen vacancies' had VASP's energies for the supercells, and not our DFT code's. The cells weren't relaxed again in our DFT code, which would usually change the energies only slightly."}, "notes": ["Charges from +3 to −3 were calculated, in a supercell of 65 atoms whose images lie 10.0 Å apart. There, at one mean-value k-point, away from Γ, VASP relaxed 23 defect structures with PBEsol, and then, with r²SCAN, the best at each charge that the defect held. A relaxation stops, often at its first step in the second functional, once it is predicted to gain under 4 meV more in the first or 8 meV in the second, and that gain is counted. One that runs out of steps may have up to 50 meV left. The size correction (after Kumagai and Oba) uses a static permittivity of 11.7 to 12.7 by axis."], "caution": "Some of these results are doubtful; see the notes after them.", "values": {"host_band_gap_eV": 1.33, "stable_charges": [3, 2, 1, 0], "further_charges_may_be_stable": true, "transition_levels": [{"charges": "+3/+2", "above_valence_band_eV": 0.75, "below_conduction_band_eV": 0.58}, {"charges": "+2/+1", "above_valence_band_eV": 1.06, "below_conduction_band_eV": 0.27}, {"charges": "+1/0", "above_valence_band_eV": 1.29, "below_conduction_band_eV": 0.04, "kind": "shallow donor"}], "formation_energy_with_fermi_level_at_valence_band_top_eV": {"+3": 0.8, "+2": 1.55, "+1": 2.61, "0": 3.91, "-1": 5.73}, "formation_energy_with_fermi_level_in_mid_gap_eV": null, "growth_for_these_energies": {"chemical_potentials_from_elements_at_0_K_eV": {"Zn": 0.0, "N": -0.31}, "in_equilibrium_with": ["the phases into which the crystal would decompose, in its place", "elemental Zn", "solid Mg₃N₂ from the Materials Project", "solid Mg₅Zn₄N₆ from our own calculations"]}, "unpaired_electrons": {"+3": 0, "+2": 1, "+1": 0}}, "structure": {"cell": {"a": 3.128, "c": 12.132}, "sites": [["Mg", "4e", 0, 0, 0.3277], ["Zn", "2a", 0, 0, 0], ["N", "4e", 0, 0, 0.1504]], "relaxed_in": "r²SCAN", "starting_structure": "a calculated one, made by putting other elements into a structure from the Materials Project or the Crystallography Open Database and relaxing it with the learned potential PET-OMat"}, "ground_state": {"method": "r²SCAN", "program": "our DFT code", "energy_above_hull_meV_per_atom": 62, "magnetic_order": "none"}, "notes_on_the_results": {"notes": ["Aligned by the mean electrostatic potential, HSE06's valence-band top lies 0.57 eV below r²SCAN's, and its conduction-band bottom 0.01 eV above r²SCAN's, whose gap is 0.75 eV with the supercell's settings. Unless it is said below, a deep level stays put while those edges move, so its depth changes by that edge's shift.", "The formation energies and levels are from single points in our DFT code with r²SCAN, at the same k-point, on the structures that VASP relaxed: the perfect cell's and the defect's at charges of +3, +2, +1, 0, −1, −2 and −3. The elements' energies are our DFT code's too, as the chemical potentials are. The structures, the spins, the orbitals that decide which states count, the band masses and the relaxation that follows a capture are VASP's. So are r²SCAN's own gap and band edges above.", "The level (+1/0) is shallow: no deeper state of its electron was found by a search that began in PBEsol, and a hydrogen-like model with a calculated band mass of 0.42 free-electron masses binds it by roughly 0.038 eV. No negative state was found to be stable in the gap (though the crossing (+1/−1) lies only 0.23 eV inside the conduction band). At a charge of +2 and +1 the electron has a wide orbital made of the band's own states, so that electron's energy is counted from the conduction-band bottom, and moves with it from r²SCAN to HSE06.", "At a charge of +1, it has 1 N at 2.02 Å, 1 Zn at 2.25 Å and 2 Mg at 2.39 to 2.46 Å, where N had 1 Zn at 1.82 Å and 5 Mg at 2.15 to 2.23 Å (of which 3 Mg are now 2.66 to 2.76 Å away), and lies 0.5 Å off the site, and one Zn atom has moved 0.9 Å off its site. At a charge of +2, with one unpaired electron and 37% of the atoms' spin on two Zn and two N, it has 2 N at 2.09 to 2.12 Å, 1 Zn at 2.23 Å and 1 Mg at 2.31 Å, where N had 1 Zn at 1.82 Å and 5 Mg at 2.15 to 2.23 Å (of which 4 Mg are now 2.63 to 3.03 Å away), and lies 0.8 Å off the site, and one Zn atom has moved 0.8 Å off its site. At a charge of +3, it has 2 N at 2.06 Å, 1 Zn at 2.19 Å and 1 Mg at 2.30 Å, where N had 1 Zn at 1.82 Å and 5 Mg at 2.15 to 2.23 Å (of which 4 Mg are now 2.67 to 3.07 Å away), and lies 0.8 Å off the site, and one Zn atom has moved 0.7 Å off its site.", "At a charge of −1 it or the atoms near it can rearrange, but the best such structure that was found misses being stable by 0.49 eV where it comes nearest: it has 1 Zn at 2.16 Å and 5 Mg at 2.48 to 2.53 Å, where N had 1 Zn at 1.82 Å and 5 Mg at 2.15 to 2.23 Å.", "By these energies the crystal can't form from N₂ at 1000 K and 1 bar (−1.03 eV for N), so, of the growths that its competing phases allow, the one that needs the least of that gas is taken, whether or not it is the best. These energies put the crystal 45 meV per atom above its competing phases of other formulas, so it is taken as level with them, which narrows the chemical potentials' range or fixes them.", "The following capture's numbers are only for information, and aren't settled, since a carrier has a wide orbital, which so small a cell confines. At a charge of +2 the defect can capture a hole from the valence-band top, which frees 0.75 eV. The atoms then move, by 1.6 amu^½ Å in mass-weighted distance, and give 0.36 eV to phonons, so the emission peaks at 0.40 eV. Of that relaxation, 0.17 eV is the correction for the cell's size, mostly for the ions' polarisation beyond it. The motion and its forces are only those within the cell. By the forces that set off that motion, the phonons' mean energy is 50 meV, and so the Huang–Rhys factor is 7.1. That makes the band 0.31 eV wide at half its height in the cold, and 0.36 eV at 300 K. The two states' parabolas cross 0.11 eV up, which is the classical barrier to capture without light. Any error in HSE06's gap passes into these energies.", "These numbers aren't settled, and are only for information. In mid-gap the formation energy came out at 2.80 eV.", "With the Fermi level at the valence-band top, the formation energy is 7.67 eV at a charge of −2 and 9.88 eV at −3. By these runs those charges are never stable, and in a larger cell the defect may not keep them.", "No charge more positive than +3 was calculated, though it may reach one, so a level may be missing, and the formation energy too high. Only the nearest neighbours are listed, so longer bonds may be left out.", "The remaining notes are on the crystal's structure and ground state.", "The crystal lies 62 meV per atom above another structure of this formula, one from our own calculations in space group I4/mmm too but with its atoms arranged differently.", "At its size, the gap in r²SCAN is typically 20 to 40% too narrow, by our tests, and can be under half the real one."]}, "run_times": {"this_property": ["Our DFT code, r²SCAN single point (5 atoms, 144 k-points): 3 s on 4 vCPUs (Intel Xeon Platinum 8488C).", "Our DFT code, HSE06 single point with band energies (5 atoms, 243 k-points, bands at 2 k-points): 17 s on 16 vCPUs (Intel Xeon).", "Our DFT code, r²SCAN single point with band energies (5 atoms, 486 k-points, bands at 4 k-points): 3 s on 4 vCPUs (Intel Xeon 6975P-C).", "Our DFT code, r²SCAN DFPT Γ-point phonons, permittivity and Born charges with their ground state (5 atoms, 400 k-points, further k-points of its own for the field's response): 14 s on 16 vCPUs (AMD EPYC).", "pydefect, finite-size charge corrections, 29 runs: 1 to 4 s each on 4 vCPUs, summing to 64 s.", "Our DFT code, r²SCAN single point, 8 runs (65 atoms, 1 k-point): from 17 s to 34 s (spin-polarised, charged cell) on 4 vCPUs (Intel Xeon), summing to 3.1 min.", "Its runs, timed or not, include those on the perfect crystal, and any on an element, but not those behind its hull of competing phases."]}}